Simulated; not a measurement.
{"material": "amorphous SiO₂/largely crystalline HfO₂ with an oxide layer of 50% Po and 50% Ta", "family": "dipole layers between amorphous silica and largely crystalline hafnia", "design": {"dopant": "Po", "codopant": "Ta", "share": 50}, "added_cations_1e14_per_cm2": {"Po": 3.63, "Ta": 3.63}, "method": "Learned potentials made this structure. NEP89 quenched the two films, and PET-MAD relaxed them, and then, with every mass set to 25 u, melted the middle of the stack at 5000 K, held it at 3200 K for 4.5 ps, cooled it to 1400 K in 9 ps and then to 100 K, and relaxed it. r²SCAN at 500 eV (PAW, Γ point, dipole correction) then relaxed it for up to 12 steps, towards 0.12 eV/Å. Atoms tagged 0 stayed where the potentials put them, and those tagged 2 moved as one body. The undoped stacks' and crystalline oxides' values were calculated beforehand in the DFT code, with the same PAW files. A threshold shift is the vacuum step of a blank, which is the same stack with a layer of HfO₂, less this stack's.", "check_against_measurements": "This method missed its check: for six elements, differences between mean shifts were 0.32 V off, where 0.25 was allowed and predicting no change gives 0.44. That supports a large change's direction, and not its size. The other quantities are unchecked. No measured shift was compared for Po.", "limits": "There is no silicon channel, gate metal or fixed charge, and the layer was put at the interface by hand. The potentials have no explicit long-range electrostatics. PET-MAD's energies favour large dipoles more than r²SCAN's do, so it probably exaggerates differences between layers. The slab's free faces can set its gap. The melt's height is fixed by an assumed volume for each oxide, which the added thickness mostly repeats.", "note": "This is one small glass. Its step scatters from glass to glass by 0.6 to 1.2 V, depending on the layer, so only the mean of many is a prediction. A state's shares are as the DFT code divides it among the atoms, and another division would give other shares.", "zero_of_the_shifts": "The blank only adds HfO₂ to HfO₂, which should shift nothing, yet its vacuum step lies 0.26 ± 0.05 V from that of the stack with no layer, for an unknown cause. So the zero of these shifts is unsure by about that much, and those from the blank were mostly more negative than the measured ones.", "threshold_shift_of_all_cells_V": {"mean": -0.796, "standard_error": 0.076, "cells": 125, "mean_from_the_stack_with_no_layer": -0.512}, "r2SCAN": {"vacuum_step_hafnia_less_silica_eV": -1.274, "slab_gap_eV": 3.329, "highest_filled_state_shares": {"O": 0.95, "Si": 0.0, "Hf": 0.05, "Po": 0.0, "Ta": 0.0}, "lowest_empty_state_shares": {"O": 0.45, "Si": 0.0, "Hf": 0.07, "Po": 0.42, "Ta": 0.06}, "threshold_shift_V": -0.653, "largest_force_left_eV_per_angstrom": 0.1, "dopants": {"Po": {"effective_coordination_number": 3.94, "oxygen_bond_angstrom": 2.097, "share_of_its_oxygens_on_Si": 0.29, "share_of_its_oxygens_on_Hf": 0.59}, "Ta": {"effective_coordination_number": 5.01, "oxygen_bond_angstrom": 1.936, "share_of_its_oxygens_on_Si": 0.21, "share_of_its_oxygens_on_Hf": 0.58}}, "Si_O_Si_bridges": 43, "oxygens_on_one_Si": 10, "O_O_bonds": 0}, "structure_from_the_learned_potentials": {"cell_angstrom": [10.5, 10.5, 30.0], "elements": "O O O O Si O O Si Si Si O O Si O O O O Si Si O O O O O Si Si O Si O O O O O Si Si Si O Si Si Si Si O O O O O O Si O O O O O O O O O O Si Si Si O O Si O O Si O O O Si O O O O O Hf O O Hf O O O O Hf O O O O O O O Hf O Hf O Hf O O Hf O O Hf Hf Hf Hf O Hf Hf O O Hf O O Hf O O O O O O Hf Hf O Hf O O O O O Hf Hf Hf O O Hf O Hf O O Hf O O O O O O O Po O Ta O O O O Ta Ta O Po O O O O Po O O O O Po Ta", "tags": "10110100000110001001000101100101011111111000110110010101111011101001000121111222212212211111221112221112111221121212212121112112121222221221122211111111111111111111111111", "positions_angstrom": [[2.002, 6.262, 10.626], [8.428, 9.501, 7.582], [1.328, 2.667, 9.701], [7.527, 4.268, 17.809], [6.46, 1.243, 6.106], [1.644, 5.763, 14.179], [7.334, 5.438, 5.823], [0.918, 10.482, 6.62], [5.293, 10.36, 8.35], [8.407, 6.592, 6.281], [3.147, 2.494, 6.189], [9.324, 5.126, 12.845], [7.878, 8.137, 11.332], [2.041, 4.934, 6.159], [6.105, 4.55, 8.072], [6.341, 0.931, 7.698], [4.895, 10.21, 9.914], [0.314, 2.493, 8.433], [7.405, 8.448, 8.278], [2.217, 9.623, 10.068], [0.814, 1.424, 7.342], [8.409, 8.034, 5.451], [5.873, 8.886, 7.889], [4.569, 5.353, 10.117], [0.693, 5.272, 7.027], [3.713, 9.376, 10.669], [6.12, 2.739, 12.649], [3.574, 0.929, 6.234], [9.287, 2.164, 8.826], [5.511, 2.92, 10.027], [3.861, 0.274, 7.71], [3.689, 9.876, 12.208], [2.281, 0.068, 5.722], [0.721, 9.433, 9.445], [3.578, 6.3, 10.95], [9.139, 4.649, 14.38], [3.442, 3.763, 14.114], [0.665, 6.452, 9.77], [9.225, 1.4, 10.292], [8.75, 5.23, 11.339], [2.496, 0.272, 12.872], [7.872, 6.982, 7.773], [10.147, 10.115, 5.671], [5.003, 0.852, 5.436], [6.551, 8.673, 12.097], [0.144, 7.98, 9.865], [0.218, 3.897, 7.692], [6.729, 2.764, 11.152], [2.135, 1.471, 11.87], [9.927, 5.966, 6.256], [1.153, 6.205, 8.254], [7.81, 6.538, 11.301], [7.592, 0.254, 5.445], [4.092, 7.806, 10.692], [3.555, 4.084, 8.2], [7.664, 1.416, 10.785], [3.607, 5.734, 12.474], [7.786, 4.003, 10.942], [1.151, 2.614, 11.332], [6.264, 4.364, 6.441], [2.511, 4.749, 13.232], [10.132, 0.037, 10.0], [9.993, 5.452, 10.3], [4.898, 4.13, 9.113], [10.069, 2.21, 11.457], [6.743, 2.852, 5.991], [3.355, 4.049, 6.574], [9.679, 5.804, 15.41], [0.94, 9.397, 7.824], [4.732, 4.597, 5.885], [8.635, 9.6, 5.973], [7.671, 8.671, 9.84], [4.372, 9.527, 22.749], [4.16, 9.539, 16.088], [2.914, 9.601, 18.646], [9.43, 0.464, 14.152], [6.698, 2.522, 20.287], [7.141, 0.781, 24.508], [1.843, 9.525, 22.543], [0.601, 2.527, 24.131], [7.14, 7.783, 24.52], [8.164, 9.214, 19.231], [7.14, 4.276, 24.515], [4.697, 4.281, 24.557], [4.476, 1.241, 15.613], [4.697, 7.775, 24.56], [4.376, 2.529, 22.744], [5.49, 0.948, 20.771], [9.808, 2.652, 17.947], [5.388, 3.028, 15.768], [3.227, 4.462, 20.951], [0.7, 1.473, 16.186], [5.846, 2.528, 24.137], [9.619, 9.527, 22.752], [1.292, 2.961, 17.462], [0.228, 7.339, 17.56], [4.008, 0.953, 19.184], [4.699, 0.78, 24.56], [7.092, 6.036, 22.56], [5.844, 9.527, 24.141], [8.958, 10.453, 17.147], [5.94, 7.804, 20.647], [9.439, 0.846, 19.254], [0.595, 6.028, 24.133], [1.602, 3.247, 20.542], [1.886, 9.218, 20.44], [8.207, 0.714, 20.951], [3.258, 7.777, 23.028], [5.84, 6.028, 24.141], [0.617, 4.37, 19.244], [0.407, 8.204, 15.024], [8.505, 7.779, 23.042], [4.738, 6.266, 18.412], [7.09, 9.529, 22.556], [4.758, 6.203, 20.436], [4.375, 6.03, 22.741], [9.953, 4.281, 24.562], [6.396, 0.537, 15.992], [1.894, 7.781, 24.507], [3.202, 7.748, 20.865], [9.621, 6.031, 22.748], [9.085, 4.508, 19.032], [6.568, 9.677, 20.523], [2.553, 2.533, 18.987], [3.261, 4.279, 23.025], [8.402, 3.742, 20.669], [2.903, 0.535, 20.837], [1.847, 2.53, 22.543], [5.865, 4.524, 20.024], [1.894, 4.274, 24.5], [4.826, 7.38, 16.555], [3.262, 0.778, 23.026], [8.508, 4.28, 23.04], [9.954, 0.779, 24.56], [9.623, 2.531, 22.748], [0.599, 9.525, 24.132], [2.688, 7.466, 16.451], [8.511, 0.779, 23.037], [1.894, 0.776, 24.496], [7.642, 4.208, 14.759], [5.625, 4.353, 17.84], [1.844, 6.034, 22.547], [9.952, 7.776, 24.564], [7.096, 2.533, 22.554], [8.757, 6.442, 19.328], [1.565, 3.957, 12.148], [5.546, 10.047, 18.712], [1.49, 4.754, 16.68], [5.582, 4.36, 14.185], [0.308, 9.811, 19.072], [9.784, 7.977, 19.035], [10.106, 3.362, 14.653], [8.188, 8.594, 14.494], [9.23, 8.672, 12.074], [3.206, 0.829, 14.205], [9.951, 9.227, 13.763], [0.933, 6.382, 15.843], [5.215, 5.47, 16.111], [9.229, 1.802, 15.747], [7.48, 1.376, 18.71], [5.392, 7.47, 14.553], [0.318, 7.823, 20.55], [6.576, 8.386, 16.914], [6.311, 9.15, 14.037], [1.176, 9.869, 13.108], [0.263, 1.767, 20.325], [3.174, 1.265, 17.065], [5.201, 2.524, 18.646], [2.205, 9.569, 16.701], [7.086, 10.116, 17.472]]}, "structure_after_r2SCAN": {"cell_angstrom": [10.5, 10.5, 30.0], "elements": "O O O O Si O O Si Si Si O O Si O O O O Si Si O O O O O Si Si O Si O O O O O Si Si Si O Si Si Si Si O O O O O O Si O O O O O O O O O O Si Si Si O O Si O O Si O O O Si O O O O O Hf O O Hf O O O O Hf O O O O O O O Hf O Hf O Hf O O Hf O O Hf Hf Hf Hf O Hf Hf O O Hf O O Hf O O O O O O Hf Hf O Hf O O O O O Hf Hf Hf O O Hf O Hf O O Hf O O O O O O O Po O Ta O O O O Ta Ta O Po O O O O Po O O O O Po Ta", "tags": "10110100000110001001000101100101011111111000110110010101111011101001000121111222212212211111221112221112111221121212212121112112121222221221122211111111111111111111111111", "positions_angstrom": [[1.982, 6.218, 10.63], [8.428, 9.501, 7.582], [1.316, 2.636, 9.709], [7.273, 4.084, 17.802], [6.46, 1.243, 6.106], [1.581, 5.664, 14.173], [7.334, 5.438, 5.823], [0.918, 10.482, 6.62], [5.293, 10.36, 8.35], [8.407, 6.592, 6.281], [3.147, 2.494, 6.189], [9.228, 5.019, 12.824], [7.792, 8.041, 11.309], [2.041, 4.934, 6.159], [6.105, 4.55, 8.072], [6.341, 0.931, 7.698], [4.876, 10.189, 9.915], [0.314, 2.493, 8.433], [7.405, 8.448, 8.278], [2.197, 9.608, 10.068], [0.814, 1.424, 7.342], [8.409, 8.034, 5.451], [5.873, 8.886, 7.889], [4.572, 5.338, 10.136], [0.693, 5.272, 7.027], [3.691, 9.354, 10.666], [6.087, 2.709, 12.601], [3.574, 0.929, 6.234], [9.287, 2.164, 8.826], [5.479, 2.886, 9.994], [3.861, 0.274, 7.71], [3.631, 9.844, 12.213], [2.281, 0.068, 5.722], [0.704, 9.411, 9.439], [3.553, 6.269, 10.958], [9.028, 4.508, 14.349], [3.361, 3.654, 14.047], [0.651, 6.427, 9.769], [9.194, 1.362, 10.264], [8.714, 5.157, 11.295], [2.381, 0.175, 12.858], [7.872, 6.982, 7.773], [10.147, 10.115, 5.671], [5.003, 0.852, 5.436], [6.466, 8.518, 12.105], [0.136, 7.955, 9.866], [0.218, 3.897, 7.692], [6.702, 2.708, 11.108], [2.059, 1.417, 11.9], [9.927, 5.966, 6.256], [1.153, 6.205, 8.254], [7.749, 6.444, 11.233], [7.592, 0.254, 5.445], [4.053, 7.78, 10.709], [3.555, 4.084, 8.2], [7.63, 1.356, 10.744], [3.564, 5.673, 12.477], [7.774, 3.926, 10.866], [1.1, 2.564, 11.33], [6.264, 4.364, 6.441], [2.452, 4.681, 13.204], [10.104, 0.002, 9.986], [9.984, 5.419, 10.299], [4.898, 4.13, 9.113], [10.021, 2.163, 11.448], [6.743, 2.852, 5.991], [3.355, 4.049, 6.574], [9.578, 5.666, 15.373], [0.94, 9.397, 7.824], [4.732, 4.597, 5.885], [8.635, 9.6, 5.973], [7.642, 8.653, 9.842], [4.086, 9.343, 22.724], [4.006, 9.353, 16.031], [2.695, 9.403, 18.617], [9.294, 0.296, 14.159], [6.442, 2.34, 20.282], [6.855, 0.596, 24.484], [1.557, 9.341, 22.518], [0.315, 2.343, 24.106], [6.854, 7.599, 24.496], [7.936, 9.021, 19.212], [6.854, 4.092, 24.49], [4.411, 4.097, 24.532], [4.316, 1.075, 15.618], [4.411, 7.591, 24.535], [4.09, 2.345, 22.719], [5.233, 0.755, 20.737], [9.541, 2.513, 17.874], [5.266, 2.836, 15.702], [2.966, 4.282, 20.919], [0.509, 1.309, 16.212], [5.56, 2.344, 24.113], [9.333, 9.342, 22.727], [1.058, 2.826, 17.466], [0.094, 7.208, 17.515], [3.773, 0.768, 19.163], [4.412, 0.596, 24.535], [6.806, 5.852, 22.535], [5.558, 9.343, 24.116], [8.745, 10.321, 17.126], [5.689, 7.636, 20.638], [9.196, 0.674, 19.228], [0.309, 5.844, 24.109], [1.373, 3.06, 20.52], [1.642, 9.035, 20.414], [7.947, 0.539, 20.918], [2.971, 7.593, 23.004], [5.554, 5.844, 24.116], [0.39, 4.163, 19.193], [0.341, 8.086, 15.007], [8.218, 7.595, 23.017], [4.543, 6.121, 18.409], [6.804, 9.345, 22.531], [4.511, 6.033, 20.438], [4.088, 5.845, 22.716], [9.667, 4.097, 24.537], [6.232, 0.346, 15.932], [1.608, 7.596, 24.482], [2.945, 7.566, 20.834], [9.334, 5.847, 22.723], [8.843, 4.316, 18.997], [6.33, 9.495, 20.496], [2.32, 2.352, 18.955], [2.974, 4.094, 23.001], [8.147, 3.567, 20.625], [2.633, 0.367, 20.803], [1.561, 2.346, 22.518], [5.593, 4.333, 20.025], [1.608, 4.09, 24.475], [4.665, 7.195, 16.556], [2.976, 0.594, 23.001], [8.222, 4.096, 23.016], [9.668, 0.595, 24.535], [9.337, 2.347, 22.723], [0.313, 9.341, 24.108], [2.545, 7.309, 16.455], [8.225, 0.595, 23.013], [1.608, 0.591, 24.472], [7.526, 4.11, 14.742], [5.382, 4.188, 17.853], [1.558, 5.85, 22.522], [9.665, 7.592, 24.54], [6.81, 2.349, 22.529], [8.56, 6.262, 19.223], [1.495, 3.922, 12.119], [5.331, 9.877, 18.663], [1.351, 4.597, 16.659], [5.469, 4.218, 14.184], [0.071, 9.649, 19.052], [9.578, 7.809, 18.971], [9.956, 3.198, 14.641], [8.122, 8.379, 14.499], [9.145, 8.553, 12.058], [2.998, 0.687, 14.257], [9.858, 9.083, 13.742], [0.825, 6.242, 15.83], [4.98, 5.274, 16.108], [9.06, 1.65, 15.718], [7.234, 1.199, 18.68], [5.316, 7.226, 14.558], [0.09, 7.619, 20.488], [6.414, 8.214, 16.878], [6.246, 8.891, 14.06], [1.069, 9.752, 13.052], [0.005, 1.615, 20.269], [3.024, 1.047, 17.064], [4.963, 2.348, 18.623], [2.07, 9.398, 16.662], [6.882, 9.958, 17.451]]}, "run_times": ["melt and quench of 2 cells with the learned potential PET-MAD, 64 runs (170 atoms): 2,126 to 9,686 s each on 4 vCPUs (AMD EPYC, Intel Xeon).", "r²SCAN relaxation, 126 runs (170 atoms): 477 to 2,727 s each on 16 vCPUs (AMD EPYC, Intel Xeon).", "HSE06 single point, 4 runs (170 atoms): 732 to 1,342 s each on 16 vCPUs (AMD EPYC, Intel Xeon)."]}